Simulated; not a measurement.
{"formula": "MgTa2O6", "space_group": "P4_2/mnm", "property": "point defect", "of": {"defect": "N on O's site", "site": ["O", "4f", 0.3106, 0.3106, 0]}, "method": {"name": "r²SCAN supercell at one k-point, searched from several starting structures in PBEsol, relaxed in VASP, given its energies by single points in our DFT code, corrected for its size, and set against HSE06's band edges", "program": "VASP 6.6.1 for the supercells' structures, with our DFT code for their energies, our DFT code for the band edges and the permittivity, and pydefect 0.10.1 for the correction", "known_error": "Twenty-four acceptors' levels were 0.26 eV from measured ones on average, and mostly too deep; formation energies were 0.5 eV off for Schottky and Frenkel pairs, nearly all in halides, and a like calculation of neutral oxygen vacancies was 0.8 eV off. All those tests but the oxygen vacancies' had VASP's energies for the supercells, and not our DFT code's. The cells weren't relaxed again in our DFT code, which would usually change the energies only slightly. A capture's relaxation and emission peak are more sensitive to that."}, "notes": ["Only the nearest neighbours are listed, so longer bonds may be left out. In such a compound of Ta, HSE06's gap may be too wide as well as too narrow, and the levels' depths err with it. The edges' error also passes into the formation energies of charged states, and of those with a shallow or localised carrier.", "The remaining notes are on the crystal's structure and ground state.", "A real form can lie above another if it is made at high pressure or temperature. DFT can also misrank two forms, as r²SCAN puts rutile above anatase, and hcp Co above bcc.", "In a wide-gap oxide of Ti, V, Nb, Ta, Mo or W, the gap in r²SCAN is typically 0 to 15% below the measured edge of absorption, by our tests."], "structure": {"cell": {"a": 4.724, "c": 9.191}, "sites": [["Mg", "2a", 0, 0, 0], ["Ta", "4e", 0, 0, 0.3322], ["O", "4f", 0.3106, 0.3106, 0], ["O", "8j", 0.2977, 0.2977, 0.3244]], "relaxed_in": "r²SCAN", "starting_structure": "a measured one from the Crystallography Open Database"}, "values": {"host_band_gap_eV": 4.4, "stable_charges": null, "transition_levels": [{"charges": "0/-1", "above_valence_band_eV": null, "below_conduction_band_eV": null}], "formation_energy_with_fermi_level_at_valence_band_top_eV": {"0": 2.61, "-1": 4.01}, "formation_energy_with_fermi_level_in_mid_gap_eV": 1.81, "growth_for_these_energies": {"favours_the_defect": "most", "chemical_potentials_from_elements_at_0_K_eV": {"N": -1.03, "O": -3.7}, "in_equilibrium_with": ["N₂ gas at 1000 K and 1 bar", "solid Mg₄Ta₂O₉ from the Materials Project", "solid TaON from the Materials Project"]}, "unpaired_electrons": {"0": 1, "-1": 0}, "capture_of_a_carrier": {"charge_before": 0, "captures": "electron", "zero_phonon_line_eV": 3.01, "relaxation_energy_eV": null, "mean_phonon_energy_meV": null, "huang_rhys_factor": null, "classical_barrier_to_nonradiative_capture_eV": null, "emission_peak_if_radiative_eV": null, "emission_width_at_300_K_eV": null}}, "ground_state": {"method": "r²SCAN", "program": "our DFT code", "energy_above_hull_meV_per_atom": 6, "magnetic_order": "none"}, "notes_on_the_results": {"notes": ["Charges from +1 to −1 were calculated, in a supercell of 90 atoms whose images lie 10.3 Å apart. There, at one mean-value k-point, away from Γ, VASP relaxed seven defect structures with PBEsol, and then, with r²SCAN, the best at each charge that the defect held. A relaxation stops, often at its first step in the second functional, once it is predicted to gain under 4 meV more in the first or 8 meV in the second, and that gain is counted. One that runs out of steps may have up to 50 meV left. The size correction (after Kumagai and Oba) uses a static permittivity of 31 to 32 by axis. Of two sites it is on the one that is lowest at a charge of −1, by 0.15 eV in PBEsol. Its other charges were started only there, and on another site its levels may differ.", "Aligned by the mean electrostatic potential, HSE06's valence-band top lies 0.72 eV below r²SCAN's, and its conduction-band bottom 0.31 eV above r²SCAN's, whose gap is 3.37 eV with the supercell's settings. These values leave out spin–orbit coupling, which hardly changes the ground state's gap. Unless it is said below, a deep level stays put while those edges move, so its depth changes by that edge's shift.", "The formation energies and levels are from single points in our DFT code with r²SCAN, at the same k-point, on the structures that VASP relaxed: the perfect cell's and the defect's at charges of +1, 0 and −1. The elements' energies are our DFT code's too, as the chemical potentials are. The structures, the spins, the orbitals that decide which states count and the relaxation that follows a capture are VASP's. So are r²SCAN's own gap and band edges above, and the energy by which the perfect crystal traps a carrier, which therefore compares only roughly with the energies here.", "At a charge of −1, it has 2 Ta at 1.92 Å and 1 Mg at 2.08 Å, where O had 2 Ta at 2.00 Å and 1 Mg at 2.08 Å. At a charge of 0, with one unpaired electron and 69% of the atoms' spin on one N, it has 2 Ta at 2.06 Å and 1 Mg at 2.10 Å, where O had 2 Ta at 2.00 Å and 1 Mg at 2.08 Å. At a charge of +1, it has 2 Ta at 2.06 Å and 1 Mg at 2.10 Å, where O had 2 Ta at 2.00 Å and 1 Mg at 2.08 Å.", "At a charge of 0 the defect can capture an electron from the conduction-band bottom, which frees 3.01 eV. The energy that the atoms then give to phonons is too sensitive to the small forces that were left on the initial structure, so it isn't given, and nor is what follows from it. Any error in HSE06's gap passes into these energies. The electron is taken from its band's edge, though by this method it first traps itself in this crystal, by 0.30 eV, which would lower the zero-phonon line by as much.", "At a charge of +1, but for the move of the valence-band top to HSE06's, holes are bound hardly more deeply than in the perfect crystal, if at all, and may lie on the host. So that charge isn't counted. Whether a charge more positive than 0 is stable isn't known, since that turns on an energy that this method can't give.", "N₂ and O₂ are taken as no richer than at 1000 K and 1 bar, and all else is at 0 K. With the Fermi level less than 0.39 eV below the conduction-band bottom its energy is below zero, so it would form until it had pushed the Fermi level back.", "With two or more holes, this defect may have a lower structure than the search found, since the atoms around it can then bond or move in more ways than were tried. So the values that this is likeliest to change aren't given, and the others are for the structures that were found.", "The remaining notes are on the crystal's structure and ground state.", "The crystal lies 6 meV per atom above another structure of this formula, one built by analogy with a form of CdTa₂O₆, in space group Pbcn."]}, "run_times": {"this_property": ["Our DFT code, r²SCAN single point, 5 runs: from 5 s (18 atoms, 75 k-points) to 62 s (90 atoms, 1 k-point, spin-polarised) on 4 vCPUs (Intel Xeon), summing to 3.0 min.", "Our DFT code, HSE06 single point with band energies (18 atoms, 32 k-points, bands at 1 k-point): 23 s on 16 vCPUs (AMD EPYC).", "Our DFT code, r²SCAN single point with band energies (18 atoms, 108 k-points, bands at 4 k-points): 11 s on 4 vCPUs (AMD EPYC).", "Our DFT code, r²SCAN DFPT Γ-point phonons, permittivity and Born charges with their ground state (18 atoms, 75 k-points, further k-points of its own for the field's response): 22 s on 16 vCPUs (AMD EPYC).", "pydefect, finite-size charge corrections, 9 runs: 2 to 3 s each on 4 vCPUs, summing to 22 s.", "Its runs, timed or not, include those on the perfect crystal, and any on an element, but not those behind its hull of competing phases."]}}